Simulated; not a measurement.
{"formula": "CaTa4O11", "space_group": "P6_322", "property": "Seebeck coefficient against doping and temperature", "of": {"carriers": "electrons"}, "method": {"name": "Boltzmann equation at a constant relaxation time, on r²SCAN's bands with spin–orbit coupling", "program": "The DFT code and BoltzTraP2 26.3.1", "known_error": "In our only tests with gaps over 1 eV in r²SCAN, on three oxides and TiCoSb, whose gaps reach 2.2 eV, it fell short of all 14 measured coefficients, typically by a third. Our checks add no k-points between the lines that a note describes, so a value can occasionally be off by several times what they show, above all where many bands cross near an edge, as in a supercell."}, "notes": ["Each mass is that of one parabolic band with as many electrons and the same conductivity or Seebeck coefficient.", "The values without an axis are for grains of all orientations side by side.", "While one sign of carrier conducts, the coefficient depends on how the relaxation time changes with energy, and not on its length. The second set of values has scattering in proportion to the density of states, which in doped crystals missed measurements by more, nearly always falling short, and sometimes had the wrong sign.", "Doping only moves the Fermi level in the static crystal's bands, which is crude at 10²¹ per cm³. Phonon drag and polarons are left out, and whether the crystal can be so doped or so heated isn't calculated.", "The remaining notes are on the crystal's structure and ground state.", "In a wide-gap oxide of Ti, V, Nb, Ta, Mo or W, the gap in r²SCAN is typically 0 to 15% below the measured edge of absorption, by our tests.", "With spin–orbit coupling a gap in r²SCAN is usually too narrow, so it needn't be nearer the real one than the gap without."], "caution": "Some of these results are doubtful; see the notes after them.", "structure": {"cell": {"a": 6.222, "c": 12.287}, "sites": [["Ca", "2c", "1/3", "2/3", 0.25], ["Ta", "2d", "1/3", "2/3", 0.75], ["Ta", "6g", 0.6414, 0, 0], ["O", "4f", "1/3", "2/3", 0.034], ["O", "6g", 0.2457, 0, 0], ["O", "12i", 0.0545, 0.4343, 0.6557]], "relaxed_in": "r²SCAN", "starting_structure": "a measured one from the Crystallography Open Database"}, "values": {"net_doping_per_cm3": [1e+18, 1e+19, 1e+20, 1e+21], "seebeck_coefficient_microvolt_per_K": {"300 K": [-649, -451, -260, -94], "600 K": [-736, -538, -341, -152], "900 K": [-783, -584, -387, -194]}, "seebeck_coefficient_with_scattering_by_density_of_states_microvolt_per_K": {"300 K": [-578, -380, -190, -42], "600 K": [-680, -482, -286, -111], "900 K": [-744, -545, -349, -166]}, "seebeck_coefficient_by_axis_microvolt_per_K": {"a": {"300 K": [-628, -430, -235, -59], "600 K": [-705, -507, -309, -121], "900 K": [-753, -554, -357, -165]}, "c": {"300 K": [-661, -464, -274, -108], "600 K": [-750, -551, -354, -163], "900 K": [-793, -595, -397, -203]}}, "conductivity_over_relaxation_time_1e18_per_ohm_m_s": {"300 K": [0.012, 0.12, 1.1, 8.9], "600 K": [0.008, 0.08, 0.78, 6.6], "900 K": [0.0061, 0.061, 0.61, 5.4]}, "conductivity_over_relaxation_time_by_axis_1e18_per_ohm_m_s": {"a": {"300 K": [0.0066, 0.066, 0.62, 3.7], "600 K": [0.0036, 0.036, 0.35, 2.5], "900 K": [0.0024, 0.024, 0.23, 1.9]}, "c": {"300 K": [0.022, 0.22, 2.1, 19], "600 K": [0.017, 0.17, 1.7, 15], "900 K": [0.014, 0.14, 1.4, 12]}}, "fermi_level_above_the_conduction_band_bottom_eV": {"300 K": [-0.13, -0.07, -0.01, 0.08], "600 K": [-0.33, -0.21, -0.09, 0.05], "900 K": [-0.55, -0.37, -0.19, 0.0]}, "conductivity_mass_in_electron_masses": {"300 K": [2.4, 2.4, 2.5, 3.2], "600 K": [3.5, 3.5, 3.6, 4.3], "900 K": [4.6, 4.6, 4.7, 5.2]}, "seebeck_mass_in_electron_masses": {"300 K": [3.3, 3.3, 3.4, 3.4], "600 K": [3.3, 3.3, 3.3, 3.1], "900 K": [3.1, 3.1, 3.1, 3.0]}, "highest_power_factor_over_relaxation_time_1e10_W_per_m_K2_s": {"300 K": 10, "600 K": 16, "900 K": 20}, "doping_at_that_power_factor_per_cm3": {"300 K": 4e+20, "600 K": 7e+20, "900 K": 1e+21}, "seebeck_coefficient_at_that_power_factor_microvolt_per_K": {"300 K": -154, "600 K": -182, "900 K": -194}, "gap_of_these_bands_eV": 3.88}, "ground_state": {"method": "r²SCAN", "program": "dft", "energy_above_hull_meV_per_atom": 0, "magnetic_order": "none"}, "notes_on_the_results": {"notes": ["The bands have a gap of 3.88 eV, against a gap of 4.09 eV without spin–orbit coupling.", "The sums count the calculated bands' states within 1.2 eV of the band edges, with BoltzTraP2's limit on the Fermi function's argument (fd._FD_XMAX) set to 60. For the second set, our script finds the mean squared velocity at each energy in bins of 0.005 meV, on up to eight randomly shifted k-meshes.", "BoltzTraP2 interpolated the bands from 259 k-points that symmetry leaves distinct, and misses further points near the edges by about 2 meV. The crystal's lattice planes lie up to 12.3 Å apart, so each k-point near a band edge was put on a line of 12 across the zone, at right angles to those planes. As a check, the sums were repeated with lines of half as many, and with a Fourier series that is smoother from one line to the next, each time with other random shifts. That changes the given tables of Seebeck coefficients and conductivities by 3% or less, with a coefficient's size taken as at least 86 μV/K and at most 500.", "The highest power factor is sought among the dopings of 10¹⁷ to 10²¹ per cm³ that give the coefficient the carriers' own sign, and leave the Fermi level within 0.5 eV of the gap. At 900 K it is still rising at one of those limits."]}, "run_times": {"this_property": ["r²SCAN+SOC single point with band energies, 5 runs (32 atoms, 32 k-points): from 39 s (bands at 14 k-points) to 4.8 min (bands at 86 k-points) on 16 vCPUs, summing to 12 min.", "BoltzTraP2, band interpolation and Boltzmann transport, 3 runs (32 atoms, 58 bands): from 54 s (259 irreducible k-points) to 66 s (229 irreducible k-points) on 4 vCPUs (Intel Xeon), summing to 3.1 min.", "Together these used 3.3 vCPU-hours."]}}